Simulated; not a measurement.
{"formula": "BaH2", "space_group": "Pnma", "property": "relaxed structure and ground state", "method": {"name": "vdW-DF-cx", "program": "VASP 6.6.1", "in_general": "The crystal is relaxed with density functional theory in VASP, a plane-wave PAW code, using vdW-DF-cx, a nonlocal van der Waals functional, with spin. DFT starts from a learned potential's guess (PET-MAD or PET-OMat) where that lies near the starting structure, and from the starting structure too where the guess goes far. A few collinear magnetic orders are tried wherever a moment survives, and the relaxation keeps the starting symmetry unless such an order lowers it. All this is at 0 K, for perfectly ordered crystals, without zero-point energy, spin–orbit coupling or a Hubbard U. VASP gives the energies, forces and stresses, and our own optimiser moves the atoms and the cell, with the stress corrected for the finite cutoff."}, "structure": {"cell": {"a": 6.68, "b": 4.117, "c": 7.766}, "sites": [["Ba", "4c", 0.24, 0.25, 0.1122], ["H", "4c", 0.3521, 0.25, 0.4284], ["H", "4c", 0.4722, 0.25, 0.8148]], "relaxed_in": "vdW-DF-cx", "starting_structure": "a measured one from the Crystallography Open Database", "before_relaxation": {"space_group": "Pnma", "cell": {"a": 6.792, "b": 4.168, "c": 7.858}, "sites": [["Ba", "4c", 0.2397, 0.25, 0.1114], ["H", "4c", 0.354, 0.25, 0.4135], ["H", "4c", 0.457, 0.25, 0.826]]}}, "values": {"volume_Å3_per_atom": 17.8, "density_g_per_cm3": 4.33, "formation_energy_eV_per_atom": -0.587, "band_gap_eV": 2.73, "least_direct_gap_eV": 3.33, "magnetic_order": "none"}, "measured": ["Measured at an unlisted temperature: a = 6.792 Å, b = 4.168 Å and c = 7.858 Å (Zeitschrift für Kristallographie 209, 458, 1994; COD 8103886). The relaxed volume is 4.0% smaller. In the measured cell, the relaxed fractional coordinates put every atom but H within 0.01 Å of its measured place, and every H within 0.14 Å. A measured place of H is often rough, above all where it was found with X-rays, which hardly see H and put it too near the atom that it is bonded to."], "notes_on_the_results": {"notes": ["Relaxed BaH₂: space group Pnma, 12 atoms in the primitive cell, 17.80 Å³ per atom, 4.33 g/cm³", "Neighbours: Ba has 9 H at 2.57 to 2.95 Å. H1 has 4 Ba (1 at 2.57, 2 at 2.58 and 1 at 2.61 Å). H2 has 5 Ba (1 at 2.78, 2 at 2.87 and 2 at 2.95 Å). The shortest Ba–Ba distance is 3.97 Å.", "Formation energy: −0.587 eV per atom, from bcc Ba (space group Im-3m) and H₂ molecules.", "Magnetism: no moments survive from a start with parallel spins.", "Band gap (vdW-DF-cx): 2.73 eV, indirect, from a point near k = (0.29, 0, 0) to a point near k = (0.4, 0.33, 0). The least direct gap is 3.33 eV, at a point near k = (0.4, 0.33, 0). Here k is in the reciprocal axes of the conventional cell."]}, "run_times": {"this_calculation": ["VASP, vdW-DF-cx single point, 2 runs (12 atoms): 47 s (24 k-points, spin-polarised, light settings) and 74 s (108 k-points) on 16 vCPUs (AMD EPYC).", "The learned potential PET-OMat, finite-difference Hessian to precondition DFT's relaxation (12 atoms): 8 s on 4 vCPUs (AMD EPYC).", "VASP, vdW-DF-cx relaxation (12 atoms, 24 k-points, 4 steps): 1.9 min on 16 vCPUs (AMD EPYC).", "VASP, vdW-DF-cx single point with band energies (12 atoms, 54 k-points, bands at 145 k-points): 1.7 min on 16 vCPUs (AMD EPYC).", "Together these used 91 vCPU-minutes."]}}